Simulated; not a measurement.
{"formula": "BiFeO3", "space_group": "P4mm", "property": "orbital make-up of the electronic states", "method": {"name": "r²SCAN+U (U = 2.5 eV on Fe), with Löwdin's projections of the states", "program": "our DFT code", "known_error": "In our tests on eleven compounds of Cr to Ni, VASP's U, which acts on other orbitals than our DFT code's, gave the d states 1 to 9 points more of the valence edge, in one made the lowest empty state another band's, and moved the d states' centre up by up to 0.4 eV and the anion's p down by up to 0.6 in the five where those were compared, while another choice of orbitals often changes a share by 10 to 60% of itself."}, "notes": ["Our DFT code projects the states on free atoms' orbitals, made orthogonal by Löwdin's method, and our own script averages over energy, so counts and shares are approximate.", "A shell's centre is the mean energy of the middle 80% of its filled states, over all its element's atoms, and its marks are the means around their 10% and 90% points. Its count includes its share of the bonds, so a formally empty shell has one too.", "What a shell has below the lowest energy that is counted, as in the 2s bands of N, O and F, is left out, so its count can be short.", "Energies are from the valence-band top, and states are counted down to −12 eV, or −17 for Bi 6s. A shell may have gaps between its marks, so its centre is a mean and needn't be a level. Weight in a distant band can pull a mark far out, and the centre too.", "The U lowers the filled states of the shell that it acts on and raises the empty ones, so these figures depend on its size.", "The shares of the highest filled and the lowest empty state are means over any states that are degenerate with them. Those within 0.3 eV can differ, since a flatter band nearby can outweigh that state.", "The rest of the states lies in shells that aren't named, such as most elements' outer s, or in no orbital, as between the atoms. Most metals' empty p shells aren't projected on, so their neighbours' counts and shares take in part of that weight.", "These states are calculated without spin–orbit coupling, which would split Bi 6p.", "The remaining notes are on the crystal's structure and ground state.", "In our tests on oxides, the gap in r²SCAN with a U missed measured ones by 0.5 eV on average, and was about as often too wide as too narrow.", "With spin–orbit coupling a gap in r²SCAN+U is usually too narrow, so it needn't be nearer the real one than the gap without.", "r²SCAN+U can choose the wrong magnetic order, or give one to a crystal that really has none."], "values": {"filled_shells": {"Bi 6s": {"electrons_per_atom": 1.8, "centre_eV": -8.66, "lower_mark_eV": -10.0, "upper_mark_eV": -1.7}, "Bi 6p": {"electrons_per_atom": 1.3, "centre_eV": -3.64, "lower_mark_eV": -5.9, "upper_mark_eV": -1.6}, "Fe 3d": {"electrons_per_atom": 5.7, "centre_eV": -5.24, "lower_mark_eV": -6.6, "upper_mark_eV": -1.4}, "O 2p": {"electrons_per_atom": 5.1, "centre_eV": -2.74, "lower_mark_eV": -6.0, "upper_mark_eV": -0.7}}, "shares_within_0.3_eV_of_the_valence_band_top_percent": {"O 2p": 77, "Fe 3d": 10, "Bi 6s": 9, "Bi 6p": 2, "the rest": 2}, "shares_within_0.3_eV_of_the_conduction_band_bottom_percent": {"Bi 6p": 66, "Fe 3d": 9, "O 2p": 7, "Bi 6s": 2, "the rest": 16}, "shares_of_the_highest_filled_state_percent": {"O 2p": 79, "Bi 6s": 16, "Bi 6p": 2, "Fe 3d": 2, "the rest": 1}, "shares_of_the_lowest_empty_state_percent": {"Bi 6p": 69, "Fe 3d": 8, "O 2p": 5, "Bi 6s": 2, "the rest": 17}}, "structure": {"cell": {"a": 3.721, "c": 4.788}, "sites": [["Bi", "1a", 0, 0, 0], ["Fe", "1b", 0.5, 0.5, 0.4299], ["O", "1b", 0.5, 0.5, 0.8123], ["O", "2c", 0.5, 0, 0.2826]], "relaxed_in": "r²SCAN+U (U = 2.5 eV on Fe)", "starting_structure": "a calculated one from the Open Quantum Materials Database"}, "ground_state": {"method": "r²SCAN+U", "program": "our DFT code", "energy_above_hull_meV_per_atom": 19, "magnetic_order": "antiferromagnetic"}, "notes_on_the_results": {"notes": ["The remaining notes are on the crystal's structure and ground state.", "Another structure of this formula, a measured one (COD 2102909) in space group R3c, lies 15 meV per atom below the crystal."]}, "run_times": {"this_property": ["Our DFT code, r²SCAN+U single point with density of states (10 atoms, 150 k-points, 1,452-point k-mesh for the density of states, spin-polarised): 10 s on 16 vCPUs (AMD EPYC)."]}}